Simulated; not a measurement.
{"formula": "CaNi4Cu", "space_group": "P-6m2", "property": "magnetic moments under pressure", "method": {"name": "r²SCAN, from cells of slightly less and more volume with the shape and atoms relaxed, at 0 K", "program": "dft", "known_error": "In our tests of r²SCAN on three strongly magnetic metals, the net moment's fall with pressure was within 12% of the measured one in two of them, but three times too small in YFe₂, and in 29 crystals whose d ln m/d ln V was 1 or more, another meta-GGA found no magnetic order in half, and typically differed by a factor of two in the rest."}, "notes": ["The remaining notes are on the crystal's structure and ground state.", "r²SCAN can give a metal moments that are too large, or that the real one lacks, and can choose the wrong order."], "structure": {"cell": {"a": 4.901, "c": 3.914}, "sites": [["Ca", "1a", 0, 0, 0], ["Ni", "1c", "1/3", "2/3", 0], ["Ni", "3k", 0.4992, 0.5008, 0.5], ["Cu", "1e", "2/3", "1/3", 0]], "relaxed_in": "r²SCAN", "starting_structure": "a guess, made by putting other elements into another crystal's structure, and relaxing or resizing it with learned potentials"}, "values": {"log_moment_slope_with_log_volume": 0.94, "hydrostatic_bulk_modulus_GPa": 133}, "ground_state": {"method": "r²SCAN", "program": "dft", "energy_above_hull_meV_per_atom": 0, "magnetic_order": "ferromagnetic"}, "notes_on_the_results": {"notes": ["With 2% less and more volume (steps of 0.02 in ln V), and the shape and atoms relaxed, in the same magnetic order, the pressure changes by +2.78 and −2.53 GPa, which is a bulk modulus of 133 GPa. Each 1% of volume changes a by 0.38% and c by 0.24%.", "The integral of the spin density's size, which is 0.43 μB per atom, changes by −1.92% when squeezed and by +1.84% when stretched, so d ln m/d ln V is 0.94. The net moment changes by −0.025 and +0.023 μB per formula unit."]}, "run_times": {"this_property": ["r²SCAN relaxation in a fixed cell, 5 runs (6 atoms, 1,300 k-points, spin-polarised): from 12 s (1 step) to 18 s (3 steps) on 16 vCPUs (AMD EPYC), summing to 79 s."]}}